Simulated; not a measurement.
{"formula": "CdSO4·H2O", "space_group": "P2_1/c", "property": "point defect", "of": {"defect": "F on O's site", "site": ["O", "4e", 0.2771, 0.098, 0.235]}, "method": {"name": "r²SCAN supercell at one k-point, searched from several starting structures in PBEsol, corrected for its size, and set against HSE06's band edges", "program": "VASP 6.6.1, with our DFT code for the band edges and the permittivity, and pydefect 0.10.1 for the correction"}, "notes": ["The remaining notes are on the crystal's structure and ground state.", "The gap in r²SCAN is typically 20 to 30% too narrow, by our tests."], "caution": "Some of these results are doubtful; see the notes after them.", "values": {"host_band_gap_eV": 5.62, "stable_charges": [1, -1], "transition_levels": [{"charges": "+1/-1", "above_valence_band_eV": 3.89, "below_conduction_band_eV": 1.74}], "formation_energy_with_fermi_level_at_valence_band_top_eV": {"+1": -2.08, "-1": 5.7}, "formation_energy_with_fermi_level_in_mid_gap_eV": 0.73, "growth_for_these_energies": {"favours_the_defect": "most", "chemical_potentials_from_elements_at_0_K_eV": {"F": -2.61, "O": -1.74}, "in_equilibrium_with": ["elemental S", "solid CdF₂ from the Materials Project", "solid (H₃O)HSO₄ from the Materials Project", "solid CdS₂O₆F₂ from Alexandria"]}}, "structure": {"cell": {"a": 7.646, "b": 7.438, "c": 8.168, "beta": 122.5}, "sites": [["Cd", "4e", 0.2162, 0.2389, 0.4547], ["H", "4e", 0.2071, 0.5199, 0.6908], ["H", "4e", 0.4267, 0.0696, 0.3003], ["S", "4e", 0.2562, 0.6185, 0.2425], ["O", "4e", 0.1135, 0.7356, 0.6148], ["O", "4e", 0.1328, -0.0001, 0.7885], ["O", "4e", 0.2771, 0.098, 0.235], ["O", "4e", 0.3302, 0.5142, 0.1349], ["O", "4e", 0.4351, 0.6979, 0.4161]], "relaxed_in": "r²SCAN", "starting_structure": "a calculated one from the Materials Project"}, "ground_state": {"method": "r²SCAN", "program": "our DFT code", "energy_above_hull_meV_per_atom": 0, "magnetic_order": "none"}, "notes_on_the_results": {"notes": ["Charges from +1 to −1 were calculated, in a supercell of 108 atoms whose images lie 10.6 Å apart. There, at one mean-value k-point, away from Γ, VASP relaxed 14 defect structures with PBEsol, and then, with r²SCAN, the best at each charge that the defect held. A relaxation stops, often at its first step in the second functional, once it is predicted to gain under 4 meV more in the first or 8 meV in the second, and that gain is counted. One that runs out of steps may have up to 50 meV left. The size correction (after Kumagai and Oba) uses a static permittivity of 6.5 to 7.8 by axis. Of three sites it is on the one that is lowest at a charge of +1, by 0.42 and 0.45 eV in PBEsol. Its other charges were started only there, and on another site its levels may differ. Of the five sites that O has, only three were calculated.", "Aligned by the mean electrostatic potential, HSE06's valence-band top lies 0.81 eV below r²SCAN's, and its conduction-band bottom 0.42 eV above r²SCAN's, whose gap is 4.39 eV with the supercell's settings. Unless it is said below, a deep level stays put while those edges move, so its depth changes by that edge's shift.", "The level (+1/−1) takes more than one electron at once (negative U), and there the charge 0 lies 0.75 eV higher with its electron self-trapped (and its self-interaction taken out).", "At a charge of +1, it has 2 H at 1.37 Å, where O had 2 H at 0.99 Å. At a charge of −1, it has 2 Cd at 2.09 to 2.14 Å and 2 H at 2.19 to 2.50 Å, where O had 2 H at 0.99 Å, and lies 0.4 Å off the site, and 2 H atoms have moved 1.3 to 1.7 Å off their sites.", "These further numbers aren't settled. The distortion that traps the electron costs 1.77 eV, so that its light would peak at 2.87 eV.", "With the Fermi level at the valence-band top, the formation energy is 2.56 eV at a charge of 0. By these runs that charge is never stable.", "F₂, H₂ and O₂ are taken as no richer than at 1000 K and 1 bar, and all else is at 0 K. With the Fermi level less than 2.08 eV above the valence-band top its energy is below zero, so it would form until it had pushed the Fermi level back.", "Only the nearest neighbours are listed, so longer bonds may be left out. HSE06 often makes so wide a gap too narrow, by a few tenths of an eV or, in the widest, by over 2 eV, so levels may lie further from one edge or both than is given, and one just inside the true gap may be missed. The edges' error also passes into the formation energies of charged states, and of those with a shallow or localised carrier."], "on_the_method": {"known_error": "Twenty donors' levels were 0.15 eV from measured ones on average, but the seven deeper than 0.1 eV were 0.4 off and the worst 1.4; formation energies were 0.5 eV off for Schottky and Frenkel pairs, nearly all in halides, and a like calculation of neutral oxygen vacancies was 0.8 eV off."}}, "run_times": {"this_property": ["Our DFT code, r²SCAN single point (36 atoms, 3×3×3 k-mesh): 8 s on 4 vCPUs (AMD EPYC).", "Our DFT code, HSE06 single point (36 atoms, 20 k-points): 95 s on 16 vCPUs (AMD EPYC).", "Our DFT code, r²SCAN single point with band energies (36 atoms, 48 k-points, bands at 4 k-points): 8 s on 16 vCPUs (AMD EPYC).", "Our DFT code, r²SCAN DFPT Γ-point phonons, permittivity and Born charges with their ground state (36 atoms, 3×3×3 k-mesh, further k-points of its own for the field's response): 82 s on 16 vCPUs (AMD EPYC).", "pydefect, finite-size charge corrections, 18 runs: 2 to 4 s each on 4 vCPUs (Intel Xeon), summing to 40 s.", "Its runs, timed or not, include those on the perfect crystal, and any on an element, but not those behind its hull of competing phases."]}}